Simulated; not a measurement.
{"formula": "C8H9Cl2NO4", "space_group": "P-1", "property": "band gap under pressure", "method": {"name": "r²SCAN+rVV10, from cells of slightly less and more volume with the shape and atoms relaxed, at 0 K", "program": "dft", "known_error": "In our tests of r²SCAN on nine mostly stiff crystals without moments, the gap's dE/d ln V was on average 1.0 eV from the measured one and its dE/dP 7 meV per GPa, though a soft crystal's error per GPa can be many times that."}, "notes": ["Its molecules, chains or layers are only weakly bound to one another, so the modulus, and any slope per GPa, is rough."], "caution": "Some of these results are doubtful; see the notes after them.", "values": {"gap_slope_with_pressure_meV_per_GPa": -24.7, "gap_slope_with_log_volume_eV": 0.31, "least_direct_gap_slope_with_log_volume_eV": 0.28, "hydrostatic_bulk_modulus_GPa": 12.6}, "structure": {"cell": {"a": 6.882, "b": 7.011, "c": 10.304, "alpha": 99.49, "beta": 95.47, "gamma": 89.68}, "sites": [["C", "2i", 0.0163, 0.2522, 0.0357], ["C", "2i", 0.0168, 0.2943, 0.7617], ["C", "2i", 0.1529, 0.8063, 0.0485], ["C", "2i", 0.1551, 0.7813, 0.1951], ["C", "2i", 0.174, 0.3523, 0.8496], ["C", "2i", 0.1785, 0.3351, 0.9934], ["C", "2i", 0.3901, 0.7929, 0.6387], ["C", "2i", 0.4456, 0.249, 0.4491], ["H", "2i", 0.2994, 0.6651, 0.6359], ["H", "2i", 0.2969, 0.9086, 0.6103], ["H", "2i", 0.3518, 0.1218, 0.4415], ["H", "2i", 0.366, 0.8741, 0.8454], ["H", "2i", 0.356, 0.3678, 0.4214], ["H", "2i", 0.4292, 0.4562, 0.8915], ["H", "2i", 0.4354, 0.2442, 0.1888], ["H", "2i", 0.4521, 0.0153, 0.2115], ["H", "2i", 0.495, 0.7113, 0.4482], ["O", "2i", 0.3032, 0.83, 0.2685], ["O", "2i", 0.3022, 0.8768, 0.0162], ["O", "2i", 0.3296, 0.3981, 0.0648], ["O", "2i", 0.3316, 0.4267, 0.8143], ["N", "2i", 0.4702, 0.8562, 0.7785], ["Cl", "2i", 0.0246, 0.2217, 0.1995], ["Cl", "2i", 0.0167, 0.314, 0.5975]], "relaxed_in": "r²SCAN+rVV10", "starting_structure": "a measured one from the Crystallography Open Database"}, "ground_state": {"method": "r²SCAN+rVV10", "program": "dft", "energy_above_hull_meV_per_atom": 258, "band_gap_eV": 1.53, "magnetic_order": "none"}, "notes_on_the_results": {"notes": ["With 2% less and more volume (steps of 0.02 in ln V), and the shape and atoms relaxed, the pressure changes by +0.27 and −0.23 GPa, which is a bulk modulus of 12.6 GPa. Each 1% of volume changes a by 0.15%, b by 0.54% and c by 0.28%, and the angles too.", "The r²SCAN+rVV10 gap changes by −6 meV when squeezed and by +7 meV when stretched, so dE/d ln V is 0.31 eV and dE/dP is −24.7 meV per GPa.", "The least direct gap changes by −5 meV when squeezed and by +6 meV when stretched, so its dE/d ln V is 0.28 eV and its dE/dP is −22.4 meV per GPa.", "A slope of under 1 eV in the volume is within the method's error, so even its sign is unsure.", "The remaining notes are on the crystal's structure and ground state.", "Its volume ends 7% smaller than in the measured structure from which it began. The calculation leaves out thermal and zero-point expansion.", "In our tests on crystals of molecules, so narrow a gap in r²SCAN+rVV10 was typically 25 to 40% narrower than HSE06's, which may itself be too narrow."]}, "run_times": {"this_property": ["r²SCAN+rVV10 relaxation in a fixed cell, 11 runs (48 atoms, 90 k-points): from 48 s (4 steps) to 2.0 min (9 steps) on 16 vCPUs (Intel Xeon), summing to 15 min.", "r²SCAN+rVV10 single point with band energies, 3 runs (48 atoms, 24 k-points): from 25 s to 33 s (both of those: bands at 55 k-points) on 16 vCPUs (Intel Xeon), summing to 86 s.", "Together these used 4.4 vCPU-hours."]}}